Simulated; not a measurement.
{"reaction": "AlH(NMe2)2 → Al(NMe2)2 + H", "what": "Loss of H from bis(dimethylamido)hydridoaluminium as a radical, in the gas", "ligands": {"NMe2": "dimethylamido"}, "about": "Each species is calculated as one uncharged molecule in vacuum, in its lowest form found, whatever its form in a real solid, liquid or vapour. Molecules are chosen to fill series, and some have never been made.", "series": ["Loss of H from MH(NMe2)2 as a radical, in the gas", "Loss of X from Al(NMe2)2X as a radical, in the gas", "Loss of H from AlHZ2 as a radical, in the gas", "Loss of H from AlHₙ(NMe2)₃₋ₙ as a radical, in the gas"], "method": {"program": "The DFT code, in Gaussian basis sets, with all electrons and scalar relativity (X2C).", "structures": "Shapes, conformers and spins were searched with the learned potential OrbMol-v2. The lowest few of each spin were then relaxed in PBE0-D3(BJ), which also gave the harmonic vibrations. That used x2c-TZVPPall on C and H, and the energies' basis on other atoms.", "energies": "Single points on those structures, each with a search for lower electronic states, in x2c-TZVPPall (quadruple zeta from K on) with added diffuse functions, and with no counterpoise correction. Open shells are unrestricted, and so is a singlet where that lowers it. Each species has the spin that is lowest in ωB97M-V, which is the main method. ωB97M(2) is a double hybrid.", "CCSD(T)": "On restricted Hartree–Fock orbitals, in x2c-TZVPPall, plus MP2's change on going to x2c-QZVPPall with added diffuse functions. Hf to Hg instead have cc-pwCVTZ-PP and cc-pwCVQZ-PP, with core potentials. The valence is correlated, with any shells just under it, and the rest is frozen. It isn't extrapolated to a complete basis.", "thermal_terms": "An ideal gas at 1 bar, of rigid rotors with PBE0-D3(BJ)'s unscaled harmonic vibrations. The entropy of modes under about 100 cm⁻¹ is damped by Grimme's formula. Only one conformer counts, so entropies and free energies of floppy molecules are rough. All the methods share these terms, and the spin–orbit shift.", "charges_and_bond_orders": "Intrinsic charges and spin populations come from the DFT code's own form of intrinsic atomic orbitals, and bond orders are Wiberg–Mayer indices in similar orbitals.", "spin_orbit_coupling": "Only degenerate radicals' first-order lowering is counted, from their PBE0 orbitals, or for a free atom from the DFT code's built-in PBE atom."}, "check_against_measurements": "This reaction counts as unchecked, as the check had too few cases like it. On 36 measured main-group bond enthalpies (nearly all to H, halogens or alkyls, and none of them to Ga or In), ωB97M-V is off by a mean of 10 kJ/mol (3.1%), and passes the marks that were set beforehand.", "check_of_the_search": "Of 139 random reactions that were searched again, with 2.5 times the effort and other random starts, 0 of 263 species and 2 of 32 saddles came out over 4 kJ/mol lower. The largest fall in a barrier was 41 kJ/mol (13%). The reaction enthalpies moved by a mean of 0.1 kJ/mol (0.04%). That leaves out 1 whose repeat hadn't ended.", "products_less_reactants": {"enthalpy_at_298_K_kJ_per_mol": {"ωB97M-V": 375.5, "PBE0-D3(BJ)": 345.0, "r²SCAN-D4": 346.1, "ωB97M(2)": 365.5, "CCSD(T)": 365.0}, "agreement": "The 5 values agree on its sign. They span 30 kJ/mol, or 8% of ωB97M-V's.", "its_parts_kJ_per_mol": {"ωB97M-V electronic energy": 389.8, "spin–orbit shift": 0.0, "PBE0-D3(BJ) zero-point energy": -19.8, "heating to 298 K": 5.5}, "PBE0-D3(BJ)_entropy_at_298_K_J_per_mol_K": 117, "ωB97M-V_Gibbs_energy_at_1_bar_kJ_per_mol": {"298 K": 341, "500 K": 316, "700 K": 292}, "D3(BJ)_dispersion's_part_of_PBE0's_value_kJ_per_mol": 1.1}, "the_broken_bond_in_PBE0-D3(BJ)": {"ligand": "H", "distances_Å": {"Al–H": 1.58}, "bond_order": 0.91, "relaxed_force_constant_N_per_m": 214, "ligand's_intrinsic_charge_e": -0.23, "ligand's_Bader_charge_e": -0.74, "electronic_energy_to_part_the_unrelaxed_fragments_kJ_per_mol": 360, "their_relaxation_afterwards_kJ_per_mol": {"the rest": -1, "the ligand": 0}}, "ceilings_on_the_rate": {"method": "A rough ceiling, as no path was searched: the equilibrium constant, times the rate at which the two products would rejoin if every collision of hard spheres 5 Å across did so, and at most kT/h. A barrier to rejoining, a change of spin or the need to line up makes the real rate lower, perhaps by powers of ten. It's the forward rate alone, in the high-pressure limit, so a small molecule at a reactor's pressure can be far slower, and a surface far faster. The rates aren't checked against measurements, and an error of 10 kJ/mol changes one 8-fold at 300 °C. The methods share their entropies, whose error can be tenfold too, and isn't in the spread.", "200 °C": {"log10_of_the_rate_per_s": {"ωB97M-V": -24.7, "PBE0-D3(BJ)": -21.3, "r²SCAN-D4": -21.5, "ωB97M(2)": -23.6, "CCSD(T)": -23.5}, "spread_across_methods_in_powers_of_ten": 3.4, "in_ωB97M-V": {"set_by": "the products' parting", "ΔH_kJ_per_mol": 377, "log10_of_the_prefactor_of_exp(−ΔH/RT)_per_s": 16.9}}, "300 °C": {"log10_of_the_rate_per_s": {"ωB97M-V": -17.5, "PBE0-D3(BJ)": -14.7, "r²SCAN-D4": -14.8, "ωB97M(2)": -16.6, "CCSD(T)": -16.5}, "spread_across_methods_in_powers_of_ten": 2.8, "in_ωB97M-V": {"set_by": "the products' parting", "ΔH_kJ_per_mol": 378, "log10_of_the_prefactor_of_exp(−ΔH/RT)_per_s": 17.0}}, "400 °C": {"log10_of_the_rate_per_s": {"ωB97M-V": -12.4, "PBE0-D3(BJ)": -10.0, "r²SCAN-D4": -10.1, "ωB97M(2)": -11.6, "CCSD(T)": -11.6}, "spread_across_methods_in_powers_of_ten": 2.4, "in_ωB97M-V": {"set_by": "the products' parting", "ΔH_kJ_per_mol": 378, "log10_of_the_prefactor_of_exp(−ΔH/RT)_per_s": 17.0}}}, "species": [{"species": "AlH(NMe2)2", "name": "bis(dimethylamido)hydridoaluminium", "formula": "C4H13AlN2", "spin": "singlet", "starts_relaxed": {"by the learned potential": 32, "by DFT, until clearly higher": 1}, "in_PBE0-D3(BJ)": {"bonds_to_the_centre": [{"ligand": "H", "count": 1, "distances_Å": {"Al–H": 1.58}, "bond_order": 0.91, "relaxed_force_constant_N_per_m": 214, "ligand's_intrinsic_charge_e": -0.23}, {"ligand": "NMe2", "count": 2, "distances_Å": {"Al–N": 1.777}, "bond_order": 0.9, "relaxed_force_constant_N_per_m": 376, "ligand's_intrinsic_charge_e": -0.39}], "angles_degrees": {"H–Al–N": [119], "N–Al–N": [123]}, "centre's_charge_e": {"intrinsic": 1.0, "Bader": 2.35}, "dipole_moment_D": 0.84, "highest_filled_level_eV": -5.97, "orbital_gap_eV": 5.71, "zero_point_energy_kJ_per_mol": 450.6, "entropy_at_298_K_J_per_mol_K": 410, "strongest_harmonic_infrared_bands_[cm⁻¹,km/mol]": [[731, 175], [1027, 252], [1227, 154], [2973, 430], [3005, 204]], "atoms_Å": "Al 0.000 0.000 0.000; H -1.518 -0.389 0.204; C -0.175 2.227 1.701; N 0.588 1.524 0.698; C 1.805 2.216 0.363; H 0.378 2.317 2.647; H -0.428 3.245 1.375; H -1.111 1.706 1.915; H 2.323 1.726 -0.463; H 1.599 3.250 0.052; H 2.501 2.269 1.213; C 2.486 -1.117 -0.934; N 1.047 -1.104 -0.918; C 0.487 -2.141 -1.749; H 2.896 -0.393 -0.229; H 2.876 -2.105 -0.651; H 2.893 -0.886 -1.930; H 0.832 -3.138 -1.439; H -0.605 -2.138 -1.695; H 0.767 -2.015 -2.805"}}, {"species": "Al(NMe2)2", "name": "bis(dimethylamido)aluminium", "formula": "C4H12AlN2", "spin": "doublet", "⟨S²⟩_in_ωB97M-V": 0.751, "starts_relaxed": {"by the learned potential": 32, "by DFT, until clearly higher": 1}, "in_PBE0-D3(BJ)": {"bonds_to_the_centre": [{"ligand": "NMe2", "count": 2, "distances_Å": {"Al–N": 1.789}, "bond_order": 0.92, "relaxed_force_constant_N_per_m": 346, "ligand's_intrinsic_charge_e": -0.38}], "angles_degrees": {"N–Al–N": [119]}, "centre's_charge_e": {"intrinsic": 0.76, "Bader": 1.62}, "centre's_intrinsic_spin_population": 0.88, "dipole_moment_D": 0.51, "highest_filled_level_eV": -5.34, "orbital_gap_eV": 3.35, "zero_point_energy_kJ_per_mol": 430.8, "entropy_at_298_K_J_per_mol_K": 413, "strongest_harmonic_infrared_bands_[cm⁻¹,km/mol]": [[1014, 258], [1224, 94], [1308, 84], [2974, 440], [3006, 191]], "atoms_Å": "Al 0.000 0.000 0.000; C 2.377 0.452 -1.540; N 0.941 0.337 -1.484; C 0.338 0.416 -2.792; H 2.821 0.311 -0.553; H 2.694 1.436 -1.914; H 2.813 -0.304 -2.208; H 0.728 -0.359 -3.467; H 0.528 1.388 -3.268; H -0.745 0.286 -2.729; C 1.670 1.468 1.812; N 0.688 0.434 1.593; C 0.233 -0.155 2.828; H 1.286 2.247 2.487; H 1.945 1.953 0.874; H 2.588 1.070 2.267; H 1.053 -0.650 3.368; H -0.194 0.598 3.506; H -0.538 -0.907 2.640"}}, {"species": "H", "name": "hydrogen atom", "formula": "H", "smiles": "[H]", "spin": "doublet", "⟨S²⟩_in_ωB97M-V": 0.75}], "run_times": ["search over shapes, conformers and spins, with the learned potential OrbMol-v2, 2 runs (19 to 20 atoms): 106 to 140 s each on 4 vCPUs (AMD EPYC).", "PBE0-D3(BJ) relaxations and vibrations, in the DFT code, 2 runs (19 to 20 atoms): 94 to 102 s each on 8 vCPUs (AMD EPYC).", "single points in four functionals, with PBE0's charges and bond orders, in the DFT code, 2 runs (19 to 20 atoms): 68 to 70 s each on 8 vCPUs (AMD EPYC).", "PBE0-D3(BJ) relaxations and vibrations, in the DFT code (1 atoms): 4 s on 4 vCPUs (Intel Xeon).", "single points in four functionals, with PBE0's charges and bond orders, in the DFT code (1 atoms): 7 s on 4 vCPUs (Intel Xeon).", "CCSD(T) in a triple-zeta basis, and MP2 in a quadruple-zeta one, in the DFT code, 2 runs (19 to 20 atoms): 227 to 989 s each on 16 vCPUs (AMD EPYC).", "CCSD(T) in a triple-zeta basis, and MP2 in a quadruple-zeta one, in the DFT code (1 atoms): 2 s on 4 vCPUs (AMD EPYC).", "PBE0-D3(BJ) single points of the two unrelaxed fragments, in the DFT code (19 atoms): 7 s on 4 vCPUs (AMD EPYC)."]}